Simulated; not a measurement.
{"series": "Wet etching of Ti(OH)₃–OSi(OH)₃, with 3 further water molecules", "what_changes": "the etchant", "about": "These values are gathered from the members' own records, and the series may have further members that aren't given here. A pair of members is compared in the methods that have both. The methods disagree on it if two put it in opposite orders, each by more than any stated margin, and it's otherwise too close to tell if one is within that margin. Signs are counted likewise. A percentage is null where the mean size is within the margin. Agreement between methods doesn't show that they're right.", "quantities": [{"quantity": "the free energy of the whole reaction with the neutral reagent, between separate molecules with no explicit water at 25 °C, in kJ/mol", "methods_and_checks": ["Each cluster is a free molecule, whose name gives the bond that breaks after a dash, or as atoms 1 and 2 of its SMILES, and one step's rate isn't a film's etch rate. The functionals' values are def2-TZVPD single points by PySCF 2.15.1, in SMD water unless another continuum is named, on B3LYP-D4's structures, which a learned potential proposed, and with B3LYP-D4's vibrations. Any CCSD(T) is Psi4 1.11's DLPNO, with MP2's correction to the basis limit and ωB97M-V's solvation. The separate reactants are the cluster alone, and the etchant with its waters, each at 1 mol/L but for water, which is pure.", "Against eight measured equilibria, ωB97M-V's net reactions are 28 kJ/mol (109%) too favourable for the four in which HF replaces a borate's OH, and 6 (47%) off on average for the rest.", {"for": ["HF"], "about": "Against the NBS tables (Wagman et al., J. Phys. Chem. Ref. Data 11, Suppl. 2, 1982), ωB97M-V in SMD hydrates a lone HF 14 kJ/mol (43%) too weakly, and a water 4 kJ/mol (16%) too strongly, which by itself makes the side with HF too high."}], "members": [{"member": "water", "ωB97M-V": 3.1, "PBE0-D3(BJ)": 5.1, "r²SCAN-D4": 3.7, "LC-ωPBE-D3(BJ)": 4.8, "CCSD(T)": 8.7, "ωB97M-V in C-PCM": 2.5}, {"member": "HF", "ωB97M-V": -45.2, "PBE0-D3(BJ)": -42.4, "r²SCAN-D4": -47.1, "LC-ωPBE-D3(BJ)": -46.6, "CCSD(T)": -35.7, "ωB97M-V in C-PCM": -42.2}, {"member": "H₃PO₄", "ωB97M-V": -8.2, "PBE0-D3(BJ)": -9.1, "r²SCAN-D4": -8.0, "LC-ωPBE-D3(BJ)": -10.1, "CCSD(T)": -6.6, "ωB97M-V in C-PCM": -2.3}, {"member": "HCl", "ωB97M-V": -31.2, "PBE0-D3(BJ)": -33.8, "r²SCAN-D4": -33.5, "LC-ωPBE-D3(BJ)": -28.0, "CCSD(T)": -31.6, "ωB97M-V in C-PCM": -26.6}, {"member": "H₂O₂, keeping its O–O bond", "ωB97M-V": 2.3, "PBE0-D3(BJ)": 5.3, "r²SCAN-D4": -6.1, "LC-ωPBE-D3(BJ)": 7.5, "CCSD(T)": 1.7, "ωB97M-V in C-PCM": 1.0}], "agreement": {"margin": 4.0, "all methods": {"on_each_member's_sign": {"agree": 2, "disagree": 1, "too_close_to_tell": 2}, "on_each_pair's_order": {"agree": 8, "disagree": 0, "too_close_to_tell": 2}}, "PBE0-D3(BJ) against ωB97M-V": {"on_each_member's_sign": {"agree": 3, "disagree": 0, "too_close_to_tell": 2}, "on_each_pair's_order": {"agree": 9, "disagree": 0, "too_close_to_tell": 1}, "mean_difference": 0.86, "mean_absolute_difference_as_percent_of_the_mean_size": 12.6, "mean_absolute_difference_in_changes_between_members_as_percent_of_their_mean_size": 11.5}, "r²SCAN-D4 against ωB97M-V": {"on_each_member's_sign": {"agree": 3, "disagree": 0, "too_close_to_tell": 2}, "on_each_pair's_order": {"agree": 8, "disagree": 0, "too_close_to_tell": 2}, "mean_difference": -2.36, "mean_absolute_difference_as_percent_of_the_mean_size": 14.9, "mean_absolute_difference_in_changes_between_members_as_percent_of_their_mean_size": 15.8}, "LC-ωPBE-D3(BJ) against ωB97M-V": {"on_each_member's_sign": {"agree": 3, "disagree": 0, "too_close_to_tell": 2}, "on_each_pair's_order": {"agree": 9, "disagree": 0, "too_close_to_tell": 1}, "mean_difference": 1.36, "mean_absolute_difference_as_percent_of_the_mean_size": 14.9, "mean_absolute_difference_in_changes_between_members_as_percent_of_their_mean_size": 14.5}, "CCSD(T) against ωB97M-V": {"on_each_member's_sign": {"agree": 3, "disagree": 0, "too_close_to_tell": 2}, "on_each_pair's_order": {"agree": 9, "disagree": 0, "too_close_to_tell": 1}, "mean_difference": 3.14, "mean_absolute_difference_as_percent_of_the_mean_size": 19.7, "mean_absolute_difference_in_changes_between_members_as_percent_of_their_mean_size": 20.1}, "ωB97M-V in C-PCM against ωB97M-V": {"on_each_member's_sign": {"agree": 2, "disagree": 0, "too_close_to_tell": 3}, "on_each_pair's_order": {"agree": 8, "disagree": 0, "too_close_to_tell": 2}, "mean_difference": 2.32, "mean_absolute_difference_as_percent_of_the_mean_size": 17.1, "mean_absolute_difference_in_changes_between_members_as_percent_of_their_mean_size": 15.1}}}, {"quantity": "the free-energy barrier at 25 °C, in kJ/mol, as the largest rise from the separate reactants, their complex or an intermediate", "methods_and_checks": ["Each cluster is a free molecule, whose name gives the bond that breaks after a dash, or as atoms 1 and 2 of its SMILES, and one step's rate isn't a film's etch rate. The functionals' values are def2-TZVPD single points by PySCF 2.15.1, in SMD water unless another continuum is named, on B3LYP-D4's structures, which a learned potential proposed, and with B3LYP-D4's vibrations. Any CCSD(T) is Psi4 1.11's DLPNO, with MP2's correction to the basis limit and ωB97M-V's solvation. The separate reactants are the cluster alone, and the etchant with its waters, each at 1 mol/L but for water, which is pure. Every method's barrier is along the path whose top is the lowest found by ωB97M-V, though it may start from a minimum beside that path, and every method's highest free energy is on that same path, which needn't be the lowest by the other methods. These calculations missed their check against measurements. ωB97M-V's barriers are 13 kJ/mol (17%) off on average for molecules in water, and order 49 of 53 clearly different pairs rightly, but its differences are about as far off as the measured ones are large. Against films' etch rates it's 27 kJ/mol (30%) off for Si, Ge and their compounds, and 44 (54%) too low for metals' oxides. It orders only 24 of 35 clear pairs of films rightly, and wrongly makes nitride faster than silica in dilute HF, and Ge slower than Si in H₂O₂.", "A metal starts with at most four neighbours here, fewer than it has in many solids, and so may react far more easily than its film. Its levels include its uptake of water, which is taken to be fast, so they aren't like for like with a nonmetal's. It can take up only the case's own few waters, which it shares with any second metal, so it may still have too few.", {"for": ["OH⁻", "H₃O⁺ (hydrolysis)"], "about": "Water's own path also runs in such a bath, so a barrier above water's doesn't mean that this etchant slows the step."}, {"for": ["HF with H₃O⁺", "HCl"], "about": "The etchant's parts start together, and the cost of bringing them together from a dilute bath is left out."}], "members": [{"member": "OH⁻", "note": "Hydrolysis. Its record lists a doubt.", "ωB97M-V": 35.1, "PBE0-D3(BJ)": 39.5, "r²SCAN-D4": 36.7, "LC-ωPBE-D3(BJ)": 34.3, "ωB97M-V in C-PCM": 32.1}, {"member": "H₃O⁺ (hydrolysis)", "note": "Hydrolysis.", "ωB97M-V": 33.8, "PBE0-D3(BJ)": 33.6, "r²SCAN-D4": 31.6, "LC-ωPBE-D3(BJ)": 29.0, "ωB97M-V in C-PCM": 44.5}, {"member": "HF", "note": "Binding first.", "ωB97M-V": 45.7, "PBE0-D3(BJ)": 39.8, "r²SCAN-D4": 44.0, "LC-ωPBE-D3(BJ)": 34.5, "ωB97M-V in C-PCM": 56.7}, {"member": "HF₂⁻", "note": "Binding first.", "ωB97M-V": 34.6, "PBE0-D3(BJ)": 26.8, "r²SCAN-D4": 32.7, "LC-ωPBE-D3(BJ)": 23.9, "ωB97M-V in C-PCM": 37.3}, {"member": "HF with H₃O⁺", "note": "Binding first. Its zero leaves out the coming together of HF and H₃O⁺ from a dilute bath, whose free energy is +21 kJ/mol by ωB97M-V at 1 mol/L, from three waters round each. Its record lists a doubt.", "ωB97M-V": 38.1, "PBE0-D3(BJ)": 35.8, "r²SCAN-D4": 44.4, "LC-ωPBE-D3(BJ)": 30.5, "ωB97M-V in C-PCM": 48.3}, {"member": "H₃PO₄", "note": "Binding first.", "ωB97M-V": 44.9, "PBE0-D3(BJ)": 45.1, "r²SCAN-D4": 44.2, "LC-ωPBE-D3(BJ)": 42.5, "ωB97M-V in C-PCM": 49.9}, {"member": "HCl", "note": "Binding first. Its zero leaves out the coming together of Cl⁻ and H₃O⁺ from a dilute bath, whose free energy is +22 kJ/mol by ωB97M-V at 1 mol/L, from three waters round each. Its record lists a doubt.", "ωB97M-V": 41.6, "PBE0-D3(BJ)": 38.0, "r²SCAN-D4": 40.2, "LC-ωPBE-D3(BJ)": 31.6, "ωB97M-V in C-PCM": 50.5}, {"member": "H₂O₂, keeping its O–O bond", "note": "Binding first.", "ωB97M-V": 41.6, "PBE0-D3(BJ)": 42.4, "r²SCAN-D4": 37.5, "LC-ωPBE-D3(BJ)": 38.3, "ωB97M-V in C-PCM": 48.8}], "agreement": {"margin": 4.0, "all methods": {"on_each_member's_sign": {"agree": 8, "disagree": 0}, "on_each_pair's_order": {"agree": 8, "disagree": 4, "too_close_to_tell": 16}}, "PBE0-D3(BJ) against ωB97M-V": {"on_each_member's_sign": {"agree": 8, "disagree": 0}, "on_each_pair's_order": {"agree": 10, "disagree": 0, "too_close_to_tell": 18}, "mean_difference": -1.8, "mean_absolute_difference_as_percent_of_the_mean_size": 8.0, "mean_absolute_difference_in_changes_between_members_as_percent_of_their_mean_size": 83.9}, "r²SCAN-D4 against ωB97M-V": {"on_each_member's_sign": {"agree": 8, "disagree": 0}, "on_each_pair's_order": {"agree": 12, "disagree": 0, "too_close_to_tell": 16}, "mean_difference": -0.512, "mean_absolute_difference_as_percent_of_the_mean_size": 6.3, "mean_absolute_difference_in_changes_between_members_as_percent_of_their_mean_size": 60.6}, "LC-ωPBE-D3(BJ) against ωB97M-V": {"on_each_member's_sign": {"agree": 8, "disagree": 0}, "on_each_pair's_order": {"agree": 9, "disagree": 0, "too_close_to_tell": 19}, "mean_difference": -6.35, "mean_absolute_difference_as_percent_of_the_mean_size": 16.1, "mean_absolute_difference_in_changes_between_members_as_percent_of_their_mean_size": 86.9}, "ωB97M-V in C-PCM against ωB97M-V": {"on_each_member's_sign": {"agree": 8, "disagree": 0}, "on_each_pair's_order": {"agree": 15, "disagree": 0, "too_close_to_tell": 13}, "mean_difference": 6.59, "mean_absolute_difference_as_percent_of_the_mean_size": 18.6, "mean_absolute_difference_in_changes_between_members_as_percent_of_their_mean_size": 98.4}}}, {"quantity": "the path's highest free energy above the separate reactants at 25 °C, in kJ/mol", "methods_and_checks": ["Each cluster is a free molecule, whose name gives the bond that breaks after a dash, or as atoms 1 and 2 of its SMILES, and one step's rate isn't a film's etch rate. The functionals' values are def2-TZVPD single points by PySCF 2.15.1, in SMD water unless another continuum is named, on B3LYP-D4's structures, which a learned potential proposed, and with B3LYP-D4's vibrations. Any CCSD(T) is Psi4 1.11's DLPNO, with MP2's correction to the basis limit and ωB97M-V's solvation. The separate reactants are the cluster alone, and the etchant with its waters, each at 1 mol/L but for water, which is pure. Every method's barrier is along the path whose top is the lowest found by ωB97M-V, though it may start from a minimum beside that path, and every method's highest free energy is on that same path, which needn't be the lowest by the other methods. These calculations missed their check against measurements. ωB97M-V's barriers are 13 kJ/mol (17%) off on average for molecules in water, and order 49 of 53 clearly different pairs rightly, but its differences are about as far off as the measured ones are large. Against films' etch rates it's 27 kJ/mol (30%) off for Si, Ge and their compounds, and 44 (54%) too low for metals' oxides. It orders only 24 of 35 clear pairs of films rightly, and wrongly makes nitride faster than silica in dilute HF, and Ge slower than Si in H₂O₂.", "A metal starts with at most four neighbours here, fewer than it has in many solids, and so may react far more easily than its film. Its levels include its uptake of water, which is taken to be fast, so they aren't like for like with a nonmetal's. It can take up only the case's own few waters, which it shares with any second metal, so it may still have too few.", {"for": ["OH⁻", "H₃O⁺ (hydrolysis)"], "about": "Water's own path also runs in such a bath, so a barrier above water's doesn't mean that this etchant slows the step."}, {"for": ["HF with H₃O⁺", "HCl"], "about": "The etchant's parts start together, and the cost of bringing them together from a dilute bath is left out."}], "members": [{"member": "OH⁻", "ωB97M-V": -20.0, "PBE0-D3(BJ)": -17.6, "r²SCAN-D4": -23.4, "LC-ωPBE-D3(BJ)": -16.3, "ωB97M-V in C-PCM": -34.2}, {"member": "H₃O⁺ (hydrolysis)", "ωB97M-V": 25.6, "PBE0-D3(BJ)": 33.6, "r²SCAN-D4": 31.6, "LC-ωPBE-D3(BJ)": 26.3, "ωB97M-V in C-PCM": 30.4}, {"member": "HF", "ωB97M-V": 3.5, "PBE0-D3(BJ)": 10.7, "r²SCAN-D4": 1.5, "LC-ωPBE-D3(BJ)": 1.3, "ωB97M-V in C-PCM": 6.5}, {"member": "HF₂⁻", "ωB97M-V": 16.3, "PBE0-D3(BJ)": 12.8, "r²SCAN-D4": 1.7, "LC-ωPBE-D3(BJ)": 23.9, "ωB97M-V in C-PCM": 4.7}, {"member": "HF with H₃O⁺", "ωB97M-V": -14.8, "PBE0-D3(BJ)": -1.1, "r²SCAN-D4": -14.0, "LC-ωPBE-D3(BJ)": -4.6, "ωB97M-V in C-PCM": -24.9}, {"member": "H₃PO₄", "ωB97M-V": 5.2, "PBE0-D3(BJ)": 7.6, "r²SCAN-D4": -2.3, "LC-ωPBE-D3(BJ)": 6.3, "ωB97M-V in C-PCM": 2.9}, {"member": "HCl", "ωB97M-V": 3.2, "PBE0-D3(BJ)": 14.1, "r²SCAN-D4": 8.2, "LC-ωPBE-D3(BJ)": 2.3, "ωB97M-V in C-PCM": 6.7}, {"member": "H₂O₂, keeping its O–O bond", "ωB97M-V": 26.7, "PBE0-D3(BJ)": 21.1, "r²SCAN-D4": 4.5, "LC-ωPBE-D3(BJ)": 30.5, "ωB97M-V in C-PCM": 22.3}], "agreement": {"margin": 4.0, "all methods": {"on_each_member's_sign": {"agree": 3, "disagree": 0, "too_close_to_tell": 5}, "on_each_pair's_order": {"agree": 17, "disagree": 2, "too_close_to_tell": 9}}, "PBE0-D3(BJ) against ωB97M-V": {"on_each_member's_sign": {"agree": 5, "disagree": 0, "too_close_to_tell": 3}, "on_each_pair's_order": {"agree": 22, "disagree": 0, "too_close_to_tell": 6}, "mean_difference": 4.44, "mean_absolute_difference_as_percent_of_the_mean_size": 46.6, "mean_absolute_difference_in_changes_between_members_as_percent_of_their_mean_size": 40.1}, "r²SCAN-D4 against ωB97M-V": {"on_each_member's_sign": {"agree": 4, "disagree": 0, "too_close_to_tell": 4}, "on_each_pair's_order": {"agree": 18, "disagree": 1, "too_close_to_tell": 9}, "mean_difference": -4.74, "mean_absolute_difference_as_percent_of_the_mean_size": 53.3, "mean_absolute_difference_in_changes_between_members_as_percent_of_their_mean_size": 56.4}, "LC-ωPBE-D3(BJ) against ωB97M-V": {"on_each_member's_sign": {"agree": 6, "disagree": 0, "too_close_to_tell": 2}, "on_each_pair's_order": {"agree": 23, "disagree": 0, "too_close_to_tell": 5}, "mean_difference": 3.0, "mean_absolute_difference_as_percent_of_the_mean_size": 26.2, "mean_absolute_difference_in_changes_between_members_as_percent_of_their_mean_size": 24.8}, "ωB97M-V in C-PCM against ωB97M-V": {"on_each_member's_sign": {"agree": 5, "disagree": 0, "too_close_to_tell": 3}, "on_each_pair's_order": {"agree": 21, "disagree": 0, "too_close_to_tell": 7}, "mean_difference": -3.91, "mean_absolute_difference_as_percent_of_the_mean_size": 46.7, "mean_absolute_difference_in_changes_between_members_as_percent_of_their_mean_size": 43.8}}}]}